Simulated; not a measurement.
{"formula": "Ho2S3", "space_group": "P2_1/m", "property": "relaxed structure and formation energy", "method": {"name": "r²SCAN", "program": "our DFT code", "known_error": "On compounds of trivalent lanthanides with 4f in the core in our tests, it missed measured volumes by 1.5% and five formation enthalpies by 0.1 eV per atom on average. Its competing phases and elements may have used any of our builds. Put on one zero, their energies agreed within 0.13 meV per atom in nine of ten, but about one magnetic run in fifty ended in another state."}, "notes": ["A learned potential took the relaxation's first steps, and DFT finished it. No distortion of lower symmetry was looked for, except any that an order of spins or orbitals brings, so the crystal may be unstable against one.", "The hull is built from a list of measured and predicted phases of these elements, in the same method. Most of those were relaxed by a learned potential and then loosely by DFT, which in a few left the potential's cell as it was.", "A label such as Ho1 counts that element's sites, in the structure's order.", "The formation energy is relative to hcp Ho (taken without spin, though weak 5d moments would lower that metal by about 20 meV per atom in r²SCAN with 4f frozen) and orthorhombic S₈.", "The relaxed crystal is itself among the listed phases, one from the Materials Project.", "Ho is calculated as trivalent, with its 4f electrons held in the core, so their moment and levels are left out. Its PAW file is pslibrary's, regenerated with an added f projector that was set by agreement with VASP.", "Holding 4f in the core leaves false steps in formation energy from one lanthanide to the next. The energy above the hull mostly cancels these steps. A frozen 4f shell overstates the lanthanides' contraction. In our r²SCAN tests against measured cells, insulators' volumes were typically 2% too large with Pr or Nd and 1 to 2% too small with Dy to Tm, against 0.5% too large with Y, La or Lu.", "The gap in r²SCAN is typically 20 to 30% too narrow, by our tests."], "structure": {"cell": {"a": 10.125, "b": 3.997, "c": 17.544, "beta": 98.63}, "sites": [["Ho", "2e", 0.0133, 0.25, 0.1009], ["Ho", "2e", 0.3112, 0.25, 0.4798], ["Ho", "2e", 0.3124, 0.25, 0.7794], ["Ho", "2e", 0.3757, 0.25, 0.0699], ["Ho", "2e", 0.67, 0.25, 0.7184], ["Ho", "2e", 0.9513, 0.25, 0.3852], ["S", "2e", 0.1325, 0.25, 0.9687], ["S", "2e", 0.1814, 0.25, 0.3185], ["S", "2e", 0.231, 0.25, 0.6272], ["S", "2e", 0.4479, 0.25, 0.9247], ["S", "2e", 0.4929, 0.25, 0.2321], ["S", "2e", 0.5488, 0.25, 0.5758], ["S", "2e", 0.7896, 0.25, 0.8686], ["S", "2e", 0.8623, 0.25, 0.2177], ["S", "2e", 0.8845, 0.25, 0.5326]], "relaxed_in": "r²SCAN", "before_relaxation": {"source": "a calculated one from the Materials Project", "space_group": "P2_1/m", "cell": {"a": 10.125, "b": 3.997, "c": 17.547, "beta": 98.64}, "sites": [["Ho", "2e", 0.0132, 0.25, 0.1008], ["Ho", "2e", 0.3114, 0.25, 0.4797], ["Ho", "2e", 0.3121, 0.25, 0.7795], ["Ho", "2e", 0.3759, 0.25, 0.0698], ["Ho", "2e", 0.6702, 0.25, 0.7185], ["Ho", "2e", 0.9512, 0.25, 0.3854], ["S", "2e", 0.1325, 0.25, 0.9687], ["S", "2e", 0.1813, 0.25, 0.3184], ["S", "2e", 0.2308, 0.25, 0.6272], ["S", "2e", 0.448, 0.25, 0.9247], ["S", "2e", 0.4931, 0.25, 0.232], ["S", "2e", 0.5488, 0.25, 0.5759], ["S", "2e", 0.7897, 0.25, 0.8686], ["S", "2e", 0.8622, 0.25, 0.2175], ["S", "2e", 0.8843, 0.25, 0.5326]]}}, "values": {"formation_energy_eV_per_atom": -2.403, "energy_above_hull_meV_per_atom": 8, "band_gap_eV": 1.8, "gap_is_direct": true, "least_direct_gap_eV": 1.8, "density_g_per_cm3": 6.05, "volume_Å3_per_atom": 23.4, "magnetic_order_without_4f_moments": "none", "dimensions_of_bonding": 3, "is_polar": false, "nearest_neighbours_Å": {"Ho–S": 2.62}, "neighbours": {"Ho1 and Ho3": "6 S at 2.67 to 2.84 Å [HoS₆ octahedron, angles 77 to 109°]", "Ho2, Ho4 and Ho6": "7 S at 2.67 to 2.94 Å", "Ho5": "6 S at 2.62 to 2.81 Å [HoS₆ octahedron, angles 84 to 98°]", "S1, S2 and S3": "4 Ho at 2.64 to 2.94 Å", "S4 and S6": "4 Ho at 2.62 to 2.75 Å", "S5 and S7": "5 Ho at 2.73 to 2.92 Å", "S8": "4 Ho (2 at 2.67, 1 at 2.73 and 1 at 2.94 Å)", "S9": "5 Ho (1 at 2.77, 2 at 2.80 and 2 at 2.85 Å)"}, "shortest_distances_of_other_pairs_Å": {"Ho–Ho": 3.77}, "lowest_mixture_of_other_formulas": [{"formula": "Ho15S22", "space_group": "C2/m", "share_of_atoms": 0.925, "formation_energy_eV_per_atom": -2.397, "structure_is_by_analogy": true}, {"formula": "HoS2", "space_group": "C2/m", "share_of_atoms": 0.075, "formation_energy_eV_per_atom": -2.007, "structure_is_from": "OQMD"}], "energy_above_that_mixture_meV_per_atom": -35}, "measured": ["The measured melting point is 1970 K, by differential scanning calorimetry (Andreev et al., Journal of Thermal Analysis and Calorimetry, 2018).", "The measured heat of fusion is 9.54 kJ per mole of atoms, by differential scanning calorimetry, on a polycrystal (Andreev et al., Journal of Thermal Analysis and Calorimetry, 2018).", "Measured: band gap 2.58 eV (monoclinic).", "Measured: density 5.92 g/cm³ (monoclinic).", "Measured: density 6.06 g/cm³ (δ)."], "notes_on_the_results": {"notes": ["Through its 6 to 7 S, each Ho shares a face with 0 to 1 Ho, edges with 4 to 8 Ho, and corners with 4 to 9 Ho.", "The crystal lies 8 meV per atom above another structure of this formula, one built by analogy with a form of Tm₂S₃, in space group Ia-3. That structure has a formation energy of −2.411 eV per atom and 25.1 Å³ per atom, and is listed with 40 atoms in its primitive cell. On its own mesh of k-points, that structure's gap is 2.6 eV in r²SCAN.", "No moments survive from a start with parallel spins.", "The band gap is direct, at Γ."]}, "run_times": {"relaxation_and_ground_state": ["The learned potential PET-OMat, first guess at the structure, which DFT may not use (30 atoms): 10 s on 4 vCPUs (AMD EPYC).", "Our DFT code, r²SCAN single point, 2 runs (30 atoms): 17 s (16 k-points, spin-polarised) and 18 s (60 k-points) on 16 vCPUs (AMD EPYC).", "Our DFT code, r²SCAN relaxation (30 atoms, 16 k-points, 7 steps): 16 s on 16 vCPUs (AMD EPYC).", "Our DFT code, r²SCAN single point with band energies, 2 runs (30 atoms, 16 k-points): 10 s (bands at 5 k-points) and 23 s (bands at 52 k-points) on 16 vCPUs (AMD EPYC).", "Together these used 23 vCPU-minutes."]}}